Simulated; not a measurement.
{"formula": "Ba2Mo2N5", "space_group": "C2/m", "property": "relaxed structure and formation energy", "method": {"name": "r²SCAN", "program": "dft", "known_error": "On compounds other than oxides and halides in our tests, it missed measured formation enthalpies by 0.06 eV per atom and volumes by 1.6% on average. Its competing phases and elements may have used one too. Put on one zero, their energies agreed within 0.13 meV per atom in nine of ten, but about one magnetic run in fifty ended in another state."}, "notes": ["A learned potential took the relaxation's first steps, and DFT finished it. No distortion of lower symmetry was looked for, except any that an order of spins or orbitals brings, so the crystal may be unstable against one.", "The hull is built from a list of measured and predicted phases of these elements, in the same method. Most of those were relaxed by a learned potential and then loosely by DFT, which in a few left the potential's cell as it was.", "In our tests the cohesive energies of 22 transition metals missed by 0.4 eV per atom on average, and a compound carries its elements' errors in proportion.", "The states at the Fermi level are averaged over about 0.1 eV.", "A label such as N1 counts that element's sites, in the structure's order.", "The formation energy is relative to bcc Ba, bcc Mo and N₂ molecules.", "Our list of phases has no other structure of this formula, so none was compared."], "structure": {"cell": {"a": 11.639, "b": 3.974, "c": 6.652, "beta": 100.83}, "sites": [["Ba", "4i", 0.4131, 0, 0.6843], ["Mo", "4i", 0.1491, 0, 0.8999], ["N", "2a", 0, 0, 0], ["N", "4i", 0.1231, 0, 0.6309], ["N", "4i", 0.3245, 0, 0.0221]], "relaxed_in": "r²SCAN", "before_relaxation": {"source": "a guess, made by putting other elements into another crystal's structure, and relaxing or resizing it with learned potentials", "space_group": "C2/m", "cell": {"a": 11.645, "b": 3.956, "c": 6.714, "beta": 101.12}, "sites": [["Ba", "4i", 0.4127, 0, 0.6803], ["Mo", "4i", 0.1493, 0, 0.9051], ["N", "2a", 0, 0, 0], ["N", "4i", 0.1193, 0, 0.6369], ["N", "4i", 0.3255, 0, 0.019]]}}, "values": {"formation_energy_eV_per_atom": -0.863, "energy_above_hull_meV_per_atom": 0, "cohesive_energy_eV_per_atom": 5.23, "band_gap_eV": 0.0, "states_at_fermi_level_per_eV_per_atom": 0.11, "unenhanced_sommerfeld_coefficient_mJ_per_K2_per_mol_of_atoms": 0.27, "density_g_per_cm3": 5.9, "volume_Å3_per_atom": 16.79, "magnetic_order": "none", "dimensions_of_bonding": 3, "is_polar": false, "nearest_neighbours_Å": {"Mo–N": 1.76, "Ba–N": 2.64}, "neighbours": {"Ba": "9 N at 2.64 to 3.33 Å", "Mo": "5 N (1 at 1.76 and 4 at 1.97 to 2.06 Å) and 2 Mo at 3.17 Å [MoN₅ square pyramid]", "N1": "2 Mo at 1.97 Å (180° apart) and 4 Ba at 2.93 Å", "N2": "1 Mo at 1.76 Å and 5 Ba (2 at 2.86, 2 at 3.22 and 1 at 3.33 Å)", "N3": "3 Mo (1 at 2.05 and 2 at 2.06 Å) and 2 Ba at 2.64 and 3.30 Å"}, "shortest_distances_of_other_pairs_Å": {"Ba–Ba": 3.46, "Ba–Mo": 3.47}, "lowest_mixture_of_other_formulas": [{"formula": "Ba5Mo2N7", "space_group": "P-1", "share_of_atoms": 0.622, "formation_energy_eV_per_atom": -1.064, "structure_is_by_analogy": true}, {"formula": "Mo5N6", "space_group": "P6_3/mcm", "share_of_atoms": 0.293, "formation_energy_eV_per_atom": -0.595, "structure_is_by_analogy": true}, {"formula": "N2", "space_group": "Pa-3", "share_of_atoms": 0.084, "formation_energy_eV_per_atom": -0.016, "structure_is_from": "the Materials Project"}], "energy_above_that_mixture_meV_per_atom": -25}, "notes_on_the_results": {"notes": ["Through its 9 N, Ba shares faces with 4 Ba and 2 Mo, edges with 4 Ba and 3 Mo, and corners with 6 Ba and 3 Mo. Through its 5 N, Mo shares faces with 2 Ba, edges with 3 Ba and 2 Mo, and corners with 3 Ba and 3 Mo (Mo–N–Mo 149 to 180°).", "The relaxed crystal is itself among the listed phases, one built by analogy with a form of Ba₂W₂N₅.", "No lower state came from starting with parallel spins."]}, "run_times": {"relaxation_and_ground_state": ["The learned potential PET-MAD, first guess at the structure, which DFT may not use (9 atoms): 11 s on 4 vCPUs (AMD EPYC).", "r²SCAN single point, 4 runs (9 atoms): from 11 s (72 k-points, spin-polarised) to 18 s (216 k-points, spin-polarised, light settings) on 4 vCPUs (AMD EPYC), summing to 52 s.", "r²SCAN single point (9 atoms, 640 k-points): 9 s on 16 vCPUs (AMD EPYC).", "r²SCAN relaxation (9 atoms, 288 k-points, 7 steps): 10 s on 16 vCPUs (AMD EPYC).", "r²SCAN single point with band energies (9 atoms, 300 k-points, bands at 451 k-points): 12 s on 16 vCPUs (AMD EPYC).", "Together these used 12 vCPU-minutes."]}}